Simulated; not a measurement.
{"step": "Ni(Me-amd)2* → Ni(Me-amd)* + Me-amd*", "abbreviations": {"Me-amd": "N,N'-dimethylacetamidinate, C4H9N2"}, "face": "NiSi₂(111)", "about": "Part of a network of reactions for the thermal atomic layer deposition of NiSi2 on itself. The slab was cut from the crystal at rev-vdW-DF2's lattice (a = 5.437 Å), and is 10.9 Å thick, with its lowest 50% of atoms held and Si outermost. In rev-vdW-DF2 it had the lowest surface energy of 18 endings of 9 low-index faces that aren't polar, each in its smallest cell, at chemical potentials midway between those of the film's equilibria with its two neighbouring solids. In rev-vdW-DF2's tests of this slab with Cl, CO and an adatom, a finer k-mesh than the energies' moved an energy of adsorption by up to 0.02 eV (2.5%), a wider cell (where the site was the same) by 0.009 eV (1.1%), and more held layers by 0.01 eV (1.2%), where the percentages are of those energies' mean size.", "method": "Plane-wave PAW DFT in our DFT code. rev-vdW-DF2 made the structures and vibrations, from starts that learned potentials proposed, and r²SCAN+rVV10, optB88-vdW and RPBE are single points on those structures. optB88-vdW is close kin to rev-vdW-DF2, so their agreement shows little, and RPBE has no dispersion, so it binds large fragments too weakly. A star marks what is adsorbed. Each fragment is alone in its cell on a clean face, where a film that grows is crowded and rough. Energies are electronic, with no zero-point energy unless they say so. The slab is Ni48Si96, with its lowest 72 atoms held, in a cell of 1.54 nm² by 30 Å, with a dipole correction. Its k-mesh is 2×2 shifted for structures and 2×2 shifted for energies, which are extrapolated from a Gaussian smearing of 0.2 eV. Each energy had a search for lower electronic states. rev-vdW-DF2's also tested for a magnet, and the other methods have spin only where it found one. Wavenumbers are with the slab held still, so by the reduced mass the stretch of a bond to one of its atoms is too low, by up to about half where that atom is much the lighter. Reactants and products are each at their lowest found, and apart, from runs that aren't among those timed here. For a metal complex that any cycle doses, a whole silane, H2, O2, O3 and N2O, that is only among the forms in which it lands from the gas. Free molecules and solids were relaxed in rev-vdW-DF2 too, in cells and meshes of their own, and each method has one cutoff for them and the slab. Atoms count as bonded within 1.22 times the sum of their covalent radii plus 0.1 Å, and hollows of different stacking aren't told apart.", "search": "The learned potential PET-MAD began 32 scans, and refined the lowest, which it also tried at 24 other places. Another learned potential climbed from 32 copies of the lowest tops. DFT tried 3 of the lowest paths, and a lower one may exist. Moves between sites and conformers are taken to be faster than the step. One calculator jumped between all these structures, which is the likely cause of any warning on its trajectory's energy.", "known_errors": ["Against 15 barriers of small molecules on Ru, Rh, Ir and NiAl, derived from measurements (three are those of functionals that match molecular beams, one of them RPBE), the mean absolute error was 0.41 eV (46% of the mean size) in rev-vdW-DF2, 0.50 (55%) in r²SCAN+rVV10, 0.35 (39%) in optB88-vdW and 0.16 (18%) in RPBE. On average rev-vdW-DF2 put the 7 from the gas 0.56 eV (77%) too low, the 5 splittings on the surface 0.29 eV (31%) too low and the 3 recombinations 0.28 eV (22%) too high. In rev-vdW-DF2, 29 differences between them of over 0.2 eV (0.87 on average) were 58% off, and 86% had the right sign. So rev-vdW-DF2 missed our pass mark (0.2 eV and 25%, with differences under 50% off and 85% right in sign). RPBE met it. Trends between faces are barely tested. No measured case had a halogen, a precursor or a large ligand, or was on Mo or a silicide.", "In all 26 whole reactions that were checked against tabulated enthalpies (of metal halides, carbonyls and RuO₄), all four methods put the way from the gaseous precursor to the film too far uphill, by a mean 1.6 to 1.9 eV a molecule (47% to 57% of the mean size). Their spread doesn't show this error, and how it's shared among the steps is unknown.", "A random 162 steps were searched again on PET-MAD alone, about three times as hard and from another seed. In rev-vdW-DF2 its top was over 0.1 eV lower (about 14% of a typical barrier) in 24, and that much higher in 11. Only 10 of the lower ones were converged saddles that lead to the products, and those were at most 0.5 eV lower.", "As a test of the program alone, VASP made r²SCAN+rVV10 single points on the same structures for 1099 steps of smaller fragments without spin. Its barriers differed from our DFT code's by a mean 0.004 eV (0.6% of their mean size), and by at most 0.03."], "outcome": "The top is a saddle that was converged on DFT's forces, with a negative curvature along its mode. DFT relaxations from its two sides gave the structures before and after it. Those could stop at 0.05 eV/Å, so either may be a shelf and no true minimum.", "top_above_the_free_molecule_eV": {"rev-vdW-DF2": -3.48, "r²SCAN+rVV10": -3.77, "optB88-vdW": -3.55, "RPBE": -1.39, "range": "2.38 eV, 78% of their mean size (0.29 eV without RPBE)", "signs": "agree"}, "reaction_energy_eV": {"rev-vdW-DF2": -1.07, "r²SCAN+rVV10": -1.12, "optB88-vdW": -0.98, "RPBE": -1.32, "range": "0.34 eV, 30% of their mean size (0.14 eV without RPBE)", "signs": "agree"}, "in_rev-vdW-DF2": {"apart": {"Ni(Me-amd)2*": "Ni to 1 Ni and 2 Si; N to 1 Si (×2)", "Ni(Me-amd)*": "Ni to 3 Ni and 4 Si; N to 1 Si", "Me-amd*": "N to 1 Si (×2)"}, "along_the_path": {"before": {"eV_against_the_top_on_the_structures_mesh": -0.19, "parting_Ni1–N27_Å": 1.96, "bonded": "Ni to 2 Ni and 4 Si; N to 1 Si (×2)"}, "top": {"eV_against_the_top_on_the_structures_mesh": 0.0, "parting_Ni1–N27_Å": 2.51, "bonded": "Ni to 2 Ni and 4 Si; N to 1 Si (×2)"}, "after": {"eV_against_the_top_on_the_structures_mesh": -1.43, "parting_Ni1–N27_Å": 4.38, "bonded": "Ni to 3 Ni and 4 Si; N to 1 Si (×3)"}}, "at_the_top": {"bonds_to_the_slab_Å": {"Ni1–Si(s)": [2.24, 2.38, 2.45, 2.47], "Ni1–Ni(s)": [2.61, 2.63], "N12–Si(s)": [1.82], "N21–Si(s)": [1.81]}, "own_bonds_Å": {"Ni1–N6": 1.99, "C2–N6": 1.46, "N6–C7": 1.31, "C7–C8": 1.5, "C7–N12": 1.36, "N12–C13": 1.46, "C17–N21": 1.46, "N21–C22": 1.38, "C22–C23": 1.51, "C22–N27": 1.3, "N27–C28": 1.45}, "bader_charge_e": -1.23, "bader_charges_e": {"Ni1": 0.13, "C2": 0.33, "N6": -1.1, "C7": 1.03, "C8": 0.01, "N12": -1.42, "C13": 0.33, "C17": 0.33, "N21": -1.41, "C22": 1.04, "C23": 0.01, "N27": -1.11, "C28": 0.33}, "work_function_eV": {"clean": 4.74, "with_it": 3.4}, "d_band_centre_of_the_bonded_atoms_when_clean_eV": -2.66, "largest_move_of_a_slab_atom_Å": 0.25, "structure_Å": "Ni1 0.00 0.00 0.83; C2 -0.15 -1.94 3.13; H3 0.86 -2.06 2.72; H4 -0.68 -2.90 2.98; H5 -0.06 -1.75 4.21; N6 -0.82 -0.84 2.44; C7 -2.06 -0.57 2.79; C8 -2.70 -1.21 4.00; H9 -3.75 -0.93 4.09; H10 -2.18 -0.95 4.93; H11 -2.64 -2.31 3.89; N12 -2.78 0.25 1.99; C13 -3.86 1.05 2.58; H14 -3.62 1.30 3.63; H15 -3.93 2.00 2.03; H16 -4.84 0.56 2.53; C17 0.67 3.80 2.58; H18 1.45 4.58 2.64; H19 -0.15 4.19 1.96; H20 0.25 3.63 3.59; N21 1.15 2.55 2.01; C22 1.91 1.69 2.76; C23 2.76 2.29 3.86; H24 3.46 3.03 3.42; H25 3.33 1.53 4.40; H26 2.13 2.84 4.58; N27 1.88 0.44 2.44; C28 2.84 -0.50 2.99; H29 3.86 -0.09 3.06; H30 2.54 -0.85 3.99; H31 2.90 -1.38 2.33; Si(s) -0.13 0.22 -1.54; Ni(s) -1.24 -1.69 -0.75; Ni(s) 2.08 0.25 -0.73; Si(s) 1.04 -1.78 -0.06; Si(s) -2.36 0.27 0.22; Si(s) 0.98 2.19 0.24"}}, "notes": ["Whatever has over nine atoms other than H is in a wider cell than the rest. Each energy is taken against its own cell's clean slab."], "run_times": ["a search for a fragment's poses with the learned potential PET-MAD (175 atoms): 3,430 s on 16 vCPUs (AMD EPYC).", "a search for a step's saddles with the learned potential PET-MAD (175 atoms): 2,580 s on 16 vCPUs (AMD EPYC).", "rev-vdW-DF2 search for a saddle and its ends in our DFT code, with the learned potential PET-MAD choosing the steps, 2 runs (175 atoms): 1,482 to 4,888 s each on 16 vCPUs (AMD EPYC).", "rev-vdW-DF2 relaxation of a slab in our DFT code (144 atoms): 56 s on 16 vCPUs (AMD EPYC).", "rev-vdW-DF2 single point on a slab in our DFT code, with a search for lower electronic states, 3 runs (144 to 175 atoms): 43 to 1,250 s each on 16 vCPUs (AMD EPYC).", "r²SCAN+rVV10 single point on a slab in our DFT code, with a search for lower electronic states, 2 runs (144 to 175 atoms): 229 to 357 s each on 16 vCPUs (AMD EPYC, Intel Xeon).", "optB88-vdW single point on a slab in our DFT code, with a search for lower electronic states, 2 runs (144 to 175 atoms): 49 to 86 s each on 16 vCPUs (AMD EPYC).", "RPBE single point on a slab in our DFT code, with a search for lower electronic states, 2 runs (144 to 175 atoms): 35 to 102 s each on 16 vCPUs (AMD EPYC, Intel Xeon).", "searches for saddles and their ends with a learned potential, and not DFT (175 atoms): 47 s on one shared H100.", "rev-vdW-DF2 force constants of an adsorbate by finite differences in our DFT code, 6 runs (175 atoms): 952 to 1,721 s each on 16 vCPUs (AMD EPYC, Intel Xeon)."]}